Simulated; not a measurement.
{"formula": "Sr2CaMoO6", "space_group": "P2_1/c", "property": "phonon spectrum", "method": {"name": "harmonic phonons by finite displacements in r²SCAN", "program": "The DFT code for the forces and phonopy 4.13 for the interpolation, with our own scripts for the force constants and sums", "known_error": "In our tests of r²SCAN on insulators without moments, the highest optical frequency at Γ, without any longitudinal shift, was typically 1.3% from the measured one (91 crystals) and the entropy at 298 K 1.2% (62), with nine in ten within about 6 and 4%, but one soft polar mode was 30% too low."}, "notes": ["The force constants are from frozen waves at 8 distinct wavevectors, on a superlattice that is at least 11 Å across.", "The LO–TO splitting is from Born charges and ε∞ found by perturbation theory with r²SCAN.", "The sums over the modes are given whether or not the crystal survives to each temperature, and leave out anharmonicity and thermal expansion.", "An instability between the calculated wavevectors could be missed, as could a weak one to a uniform strain.", "The Debye temperature is that of a Debye spectrum with the same mean frequency, and can lie far from the usual one, which rests on the sound waves.", "The dispersion's lines are in the reciprocal axes of the conventional cell, and run from Γ up to the wave that doubles the primitive cell. A point with * is interpolated, which is least sure for the lowest branches, and can make a real mode imaginary. At ζ = 0 the longitudinal modes have their shift for that direction.", "Wavevectors q are in the reciprocal axes of the conventional cell.", "The remaining notes are on the crystal's structure and ground state.", "The gap in r²SCAN is typically 20 to 30% too narrow, by our tests."], "values": {"has_imaginary_modes": false, "highest_frequency_cm-1": 786, "optical_frequencies_at_gamma_cm-1": [85, 95, 97, 106, 111, 111, 115, 125, 134, 138, 143, 147, 151, 152, 157, 159, 175, 178, 203, 208, 217, 224, 233, 234, 250, 252, 254, 262, 266, 272, 278, 298, 326, 338, 352, 357, 390, 395, 400, 407, 433, 436, 440, 446, 461, 532, 537, 538, 548, 551, 552, 556, 560, 598, 667, 780, 785], "frequencies_at_zone_boundary_cm-1": {"q = (1/2, 1/2, 1/2)": [63, 63, 79, 79, 89, 89, 103, 103, 103, 103, 125, 125, 132, 132, 146, 146, 153, 153, 180, 180, 206, 206, 210, 210, 219, 219, 252, 252, 256, 256, 262, 262, 285, 285, 315, 315, 388, 388, 390, 390, 396, 396, 416, 416, 449, 449, 462, 462, 544, 544, 553, 553, 554, 554, 595, 595, 664, 664, 780, 780], "q = (0, 0, 1/2)": [64, 64, 68, 68, 94, 94, 107, 107, 117, 117, 124, 124, 141, 141, 149, 149, 164, 164, 182, 182, 187, 187, 221, 221, 227, 227, 241, 241, 257, 257, 270, 270, 289, 289, 310, 310, 352, 352, 371, 371, 416, 416, 433, 433, 437, 437, 450, 450, 536, 536, 544, 544, 556, 556, 563, 563, 713, 713, 783, 783], "q = (1/2, 0, 0)": [68, 73, 78, 80, 87, 89, 96, 97, 102, 105, 108, 128, 144, 148, 152, 155, 171, 173, 182, 188, 189, 197, 223, 225, 227, 237, 250, 256, 266, 276, 277, 283, 285, 300, 300, 303, 349, 352, 357, 363, 398, 404, 422, 432, 438, 444, 467, 469, 524, 536, 545, 547, 552, 553, 565, 566, 720, 724, 783, 784], "q = (0, 1/2, 1/2)": [72, 72, 75, 75, 88, 88, 96, 96, 105, 105, 116, 116, 159, 159, 162, 162, 169, 169, 187, 187, 193, 193, 225, 225, 242, 242, 264, 264, 269, 269, 272, 272, 295, 295, 298, 298, 350, 350, 364, 364, 410, 410, 427, 427, 428, 428, 463, 463, 534, 534, 547, 547, 553, 553, 564, 564, 724, 724, 783, 783], "q = (1/2, 0, 1/2)": [76, 76, 83, 83, 87, 87, 99, 99, 102, 102, 128, 128, 135, 135, 156, 156, 163, 163, 183, 183, 186, 186, 223, 223, 232, 232, 257, 257, 259, 259, 270, 270, 288, 288, 314, 314, 352, 352, 376, 376, 401, 401, 420, 420, 456, 456, 457, 457, 531, 531, 551, 551, 560, 560, 568, 568, 708, 708, 783, 783], "q = (1/2, 1/2, 0)": [77, 77, 80, 80, 88, 88, 93, 93, 100, 100, 112, 112, 148, 148, 153, 153, 166, 166, 176, 176, 195, 195, 214, 214, 235, 235, 251, 251, 264, 264, 269, 269, 303, 303, 313, 313, 369, 369, 386, 386, 398, 398, 412, 412, 452, 452, 459, 459, 541, 541, 550, 550, 569, 569, 581, 581, 681, 681, 780, 780], "q = (0, 1/2, 0)": [80, 80, 82, 82, 85, 85, 98, 98, 105, 105, 119, 119, 136, 136, 166, 166, 171, 171, 178, 178, 195, 195, 224, 224, 244, 244, 253, 253, 262, 262, 276, 276, 294, 294, 304, 304, 357, 357, 371, 371, 406, 406, 423, 423, 442, 442, 454, 454, 540, 540, 544, 544, 564, 564, 568, 568, 708, 708, 782, 782]}, "dispersion_cm-1": {"(ζ, 0, 0)": {"ζ = 0": [0, 0, 0, 85, 96, 97, 106, 111, 111, 124, 125, 134, 138, 143, 147, 151, 157, 159, 166, 175, 178, 203, 208, 217, 225, 234, 236, 252, 254, 262, 263, 269, 278, 298, 298, 329, 338, 353, 390, 392, 400, 407, 433, 435, 436, 440, 446, 461, 532, 537, 538, 548, 552, 556, 559, 598, 667, 730, 780, 785], "ζ = 1/4*": [45, 61, 83, 85, 91, 92, 96, 99, 108, 109, 117, 136, 139, 150, 153, 155, 160, 166, 167, 173, 186, 188, 221, 228, 230, 237, 243, 250, 255, 268, 273, 276, 286, 305, 305, 315, 339, 348, 369, 378, 402, 410, 419, 431, 438, 453, 455, 461, 530, 532, 544, 546, 555, 557, 560, 580, 695, 727, 782, 785], "ζ = 1/2": [68, 73, 78, 80, 87, 89, 96, 97, 102, 105, 108, 128, 144, 148, 152, 155, 171, 173, 182, 188, 189, 197, 223, 225, 227, 237, 250, 256, 266, 276, 277, 283, 285, 300, 300, 303, 349, 352, 357, 363, 398, 404, 422, 432, 438, 444, 467, 469, 524, 536, 545, 547, 552, 553, 565, 566, 720, 724, 783, 784]}, "(0, ζ, 0)": {"ζ = 0": [0, 0, 0, 85, 95, 98, 106, 111, 111, 115, 125, 134, 138, 143, 148, 151, 152, 157, 174, 175, 178, 208, 211, 225, 226, 233, 240, 250, 252, 254, 262, 266, 272, 285, 320, 326, 352, 357, 390, 395, 398, 407, 420, 433, 436, 440, 446, 461, 532, 538, 548, 551, 552, 555, 560, 598, 667, 723, 780, 785], "ζ = 1/4*": [48, 52, 74, 85, 89, 97, 102, 105, 113, 115, 117, 127, 132, 138, 155, 159, 159, 162, 176, 179, 181, 202, 224, 228, 229, 234, 250, 253, 257, 257, 266, 271, 291, 291, 308, 317, 350, 361, 382, 388, 391, 413, 420, 433, 437, 437, 450, 460, 533, 537, 547, 549, 554, 559, 565, 588, 681, 721, 779, 785], "ζ = 1/2": [80, 80, 82, 82, 85, 85, 98, 98, 105, 105, 119, 119, 136, 136, 166, 166, 171, 171, 178, 178, 195, 195, 224, 224, 244, 244, 253, 253, 262, 262, 276, 276, 294, 294, 304, 304, 357, 357, 371, 371, 406, 406, 423, 423, 442, 442, 454, 454, 540, 540, 544, 544, 564, 564, 568, 568, 708, 708, 782, 782]}, "(0, 0, ζ)": {"ζ = 0": [0, 0, 0, 85, 95, 97, 106, 111, 111, 125, 129, 134, 138, 147, 151, 152, 157, 158, 159, 175, 178, 203, 208, 217, 230, 233, 234, 252, 254, 262, 262, 270, 278, 298, 298, 331, 338, 357, 390, 394, 400, 407, 425, 433, 436, 440, 446, 461, 536, 537, 538, 548, 552, 556, 557, 598, 667, 732, 780, 785], "ζ = 1/4*": [35, 37, 66, 82, 93, 95, 101, 105, 106, 123, 130, 135, 139, 143, 150, 151, 160, 164, 173, 177, 178, 199, 210, 216, 230, 234, 240, 244, 247, 266, 267, 269, 280, 299, 302, 322, 342, 355, 377, 387, 406, 415, 429, 432, 437, 441, 444, 458, 536, 537, 539, 547, 553, 556, 558, 582, 686, 728, 781, 785], "ζ = 1/2": [64, 64, 68, 68, 94, 94, 107, 107, 117, 117, 124, 124, 141, 141, 149, 149, 164, 164, 182, 182, 187, 187, 221, 221, 227, 227, 241, 241, 257, 257, 270, 270, 289, 289, 310, 310, 352, 352, 371, 371, 416, 416, 433, 433, 437, 437, 450, 450, 536, 536, 544, 544, 556, 556, 563, 563, 713, 713, 783, 783]}}, "density_of_states": {"bin_width_cm-1": 40, "percent_of_modes": [0, 5, 13, 8, 10, 7, 10, 7, 2, 6, 6, 6, 0, 9, 4, 0, 0, 2, 1, 3]}, "mean_frequency_cm-1": 313, "mean_frequency_by_element_cm-1": {"Sr": 126, "Ca": 259, "Mo": 261, "O": 393}, "debye_temperature_of_the_mean_frequency_K": 601, "widest_gap_cm-1": 66, "branch_groups": [{"branches": 48, "range_cm-1": [0, 469], "kinetic_energy_percent": {"O": 51, "Sr": 25, "Ca": 12, "Mo": 11}}, {"branches": 8, "range_cm-1": [524, 598], "kinetic_energy_percent": {"O": 95}}, {"branches": 2, "range_cm-1": [664, 732], "kinetic_energy_percent": {"O": 89}}, {"branches": 2, "range_cm-1": [778, 786], "kinetic_energy_percent": {"O": 99}}], "zero_point_energy_meV_per_atom": 58.2, "vibrational_free_energy_meV_per_atom": {"50 K": 58, "100 K": 56, "200 K": 45, "298 K": 25, "600 K": -72, "1000 K": -257}, "vibrational_entropy_J_per_K_mol_atoms": {"50 K": 1.7, "100 K": 6.2, "200 K": 15.3, "298 K": 22.6, "600 K": 38.1, "1000 K": 50.3}, "isochoric_heat_capacity_J_per_K_mol_atoms": {"50 K": 3.9, "100 K": 9.5, "200 K": 16.6, "298 K": 20.1, "600 K": 23.5, "1000 K": 24.4}, "isochoric_specific_heat_at_298_K_J_per_g_K": 0.493, "mean_on_site_force_constant_N_per_m": {"Sr": 105, "Ca": 174, "Mo": 528, "O": 179}, "rms_displacement_along_one_axis_at_298_K_Å": {"Sr": 0.092, "Ca": 0.073, "Mo": 0.062, "O": 0.096}, "rms_displacement_along_one_axis_at_0_K_Å": {"Sr": 0.043, "Ca": 0.044, "Mo": 0.032, "O": 0.061}, "rms_displacement_by_axis_at_298_K_Å": {"Sr": {"a": 0.092, "b": 0.091, "c": 0.092}, "Ca": {"a": 0.074, "b": 0.072, "c": 0.075}, "Mo": {"a": 0.062, "b": 0.062, "c": 0.062}, "O": {"a": 0.094, "b": 0.096, "c": 0.096}}}, "structure": {"cell": {"a": 5.749, "b": 5.871, "c": 9.979, "beta": 124.98}, "sites": [["Sr", "4e", 0.2583, 0.044, 0.7486], ["Ca", "2a", 0, 0, 0], ["Mo", "2d", 0.5, 0, 0.5], ["O", "4e", 0.191, 0.0268, 0.2733], ["O", "4e", 0.2714, 0.687, 0.04], ["O", "4e", 0.3644, 0.2322, 0.0475]], "relaxed_in": "r²SCAN", "starting_structure": "a measured one from the Crystallography Open Database"}, "ground_state": {"method": "r²SCAN", "program": "dft", "energy_above_hull_meV_per_atom": 0, "magnetic_order": "none"}, "notes_on_the_results": {"notes": ["The optical frequencies at Γ are without the shift of the longitudinal modes, which takes none above the highest.", "The zone's boundary is listed only where a wave doubles the cell. The softest mode there has 70% of its kinetic energy on Sr, 16% on O and 10% on Mo."]}, "run_times": {"this_property": ["r²SCAN single point (20 atoms, 64 k-points): 29 s on 4 vCPUs (AMD EPYC).", "r²SCAN single point, 144 runs: from 9 s (20 atoms, 64 k-points) to 37 s (40 atoms, 32 k-points) on 16 vCPUs (AMD EPYC), summing to 51 min.", "r²SCAN DFPT permittivity and Born charges with their ground state (20 atoms, 60 k-points, further k-points of its own for the field's response): 25 s on 16 vCPUs (AMD EPYC).", "phonopy, phonon spectrum and thermal properties from given force constants (20 atoms): 16 s on 4 vCPUs (Intel Xeon).", "phonopy, phonon density of states from given force constants (20 atoms): 5 s on 4 vCPUs (Intel Xeon).", "phonopy, phonon dispersion from given force constants (20 atoms): 2 s on 4 vCPUs (Intel Xeon).", "Together these used 14 vCPU-hours."]}}